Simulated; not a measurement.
{"formula": "HgZnSe2", "space_group": "I-42d", "property": "point defect", "of": {"defect": "F on Se's site"}, "method": {"name": "HSE06 supercell at one k-point, with the atoms held where r²SCAN+rVV10 left them after a search in PBEsol, and corrected for its size", "program": "VASP 6.6.1, with our DFT code for the band gap and the permittivities, and pydefect 0.10.1 for the correction"}, "notes": ["Only the nearest neighbours are listed, so longer bonds may be left out.", "A shallow level's depth isn't the hybrid's own, since the model takes its mass and permittivity from the study in r²SCAN."], "caution": "Some of these results are doubtful; see the notes after them.", "structure": {"cell": {"a": 5.914, "c": 11.631}, "sites": [["Hg", "4a", 0, 0, 0], ["Zn", "4b", 0, 0, 0.5], ["Se", "8d", 0.2815, 0.25, 0.125]], "relaxed_in": "r²SCAN+rVV10", "starting_structure": "a calculated one from the Alexandria database"}, "values": {"host_band_gap_eV": 1.0, "stable_charges": [1, 0], "transition_levels": [{"charges": "+1/0", "above_valence_band_eV": 1.0, "below_conduction_band_eV": 0.0, "kind": "shallow donor"}]}, "ground_state": {"method": "r²SCAN+rVV10", "program": "our DFT code", "energy_above_hull_meV_per_atom": 17, "magnetic_order": "none"}, "notes_on_the_results": {"notes": ["Charges from +1 to −1 were calculated, in a supercell of 48 atoms whose images lie 11.0 Å apart. There, at one mean-value k-point, away from Γ, VASP relaxed ten defect structures with PBEsol, and then, with r²SCAN+rVV10, the best at each charge that the defect held. A relaxation stops, often at its first step in the second functional, once it is predicted to gain under 4 meV more in the first or 8 meV in the second, and that gain is counted. One that runs out of steps may have up to 50 meV left. The size correction (after Kumagai and Oba) uses a static permittivity of 14.5 to 17.3 by axis, from our DFT code's perturbation theory with r²SCAN. That functional gives this crystal a direct gap of only 0.48 eV, so the permittivity is a rough one, from a coarse k-mesh that avoids the points of high symmetry.", "VASP then ran HSE06 on three of the defect's structures and on the perfect cell, with the atoms held. Those are the states that were stable in r²SCAN or might become so, and the hybrid hasn't tested any other charge. The valence-band top is the perfect cell's highest level, moved by r²SCAN's step from its k-point to the true top, and the gap of 1.0 eV is HSE06's by our DFT code. These values leave out spin–orbit coupling, which narrows the ground state's gap by 0.08 eV.", "As the Fermi level rises through the gap, the defect's charge goes from +1 to 0. (+1/0) is shallow: no deeper state of its electron was found, and a hydrogen-like model with a calculated band mass of 0.076 free-electron masses binds it by under 0.01 eV. No negative state was found to be stable in the gap (though the crossing (+1/−1) lies only 0.19 eV inside the conduction band).", "Counting from the valence-band top, the study from r²SCAN+rVV10's energies, in the same gap, has (+1/−1) at 0.91 eV.", "At a charge of +1, it has 2 Zn at 1.99 Å, where Se had 2 Zn at 2.44 Å and 2 Hg at 2.66 Å (of which 2 Hg are now 3.61 Å away), and lies 0.6 Å off the site.", "The remaining notes are on the crystal's structure and ground state.", "Only estimates put some other structures of this formula higher, so one may still be lower. They rest partly on a stored DFT result in our DFT code's r²SCAN, shifted by a fit to the scale of our DFT code's r²SCAN+rVV10, and partly on a structure that a learned potential relaxed, and DFT didn't.", "In r²SCAN+rVV10, a gap as narrow as this crystal's is often half the real one, or less."], "on_the_method": {"known_error": "Twenty donors' levels were 0.13 eV from measured ones on average, but the eight deeper than 0.1 eV were 0.3 off and the worst 1.2."}}, "run_times": {"this_property": ["Our DFT code, r²SCAN single point, 2 runs (8 atoms): 8 s (75 k-points) and 15 s (200 k-points) on 4 vCPUs (AMD EPYC).", "Our DFT code, r²SCAN single point with band energies, 2 runs (8 atoms, 147 k-points): 8 s (bands at 3 k-points) and 23 s (bands at 70 k-points) on 4 vCPUs (AMD EPYC).", "Our DFT code, HSE06 single point (8 atoms, 75 k-points): 44 s on 16 vCPUs (Intel Xeon).", "Our DFT code, r²SCAN single point with band energies (8 atoms, 5×5×5 k-mesh, bands at 4 k-points): 14 s on 4 vCPUs (Intel Xeon).", "Our DFT code, r²SCAN DFPT permittivity and Born charges with their ground state (8 atoms, 75 k-points): 23 min on 4 vCPUs (Intel Xeon).", "Our DFT code, r²SCAN DFPT Γ-point phonons with their ground state (8 atoms, 75 k-points): 12 min on 16 vCPUs (Intel Xeon).", "pydefect, finite-size charge corrections, 12 runs: 2 to 3 s each on 4 vCPUs (AMD EPYC), summing to 32 s.", "Its runs, timed or not, include those on the perfect crystal, and the semilocal search for the defect's structures."]}}